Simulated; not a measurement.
{"series": "Ions by the loss of F from MF4(C2H4), in the gas", "what_changes": "the central atom, M", "about": "These values are gathered from the members' own records, and the series may have further members that aren't given here. A pair of members is compared in the methods that have both. The methods disagree on it if two put it in opposite orders, each by more than any stated margin, and it's otherwise too close to tell if one is within that margin. Signs are counted likewise. A percentage is null where the mean size is within the margin. Agreement between methods doesn't show that they're right.", "quantities": [{"quantity": "the threshold at 0 K of dissociative attachment, with the electron on what is lost, in eV", "methods_and_checks": ["A threshold is the least energy that an electron has to bring for the parts at rest, with no barrier or resonance calculated, and a negative one means that the step gives out energy. Single points in PySCF, in a triple-zeta basis with diffuse functions (quadruple zeta for CCSD(T)), on ωB97X-D3(BJ) structures, with a shared spin–orbit shift and, unless the value is vertical, zero-point energy. A member may never have been made. Each ion has the lowest form that any start reached. Other isomers weren't searched for, and may lie lower. Thresholds of attachment aren't checked against measurements."], "members": [{"member": "e⁻ + TiF4(C2H4) → TiF3(C2H4) + F⁻", "ωB97M-V": 1.82, "PBE0-D3(BJ)": 1.83, "r²SCAN-D4": 2.06, "B2GP-PLYP-D3(BJ)": 2.02, "CCSD(T)": 2.03}, {"member": "e⁻ + ZrF4(C2H4) → ZrF3(C2H4) + F⁻", "ωB97M-V": 2.69, "PBE0-D3(BJ)": 2.49, "r²SCAN-D4": 2.56, "B2GP-PLYP-D3(BJ)": 2.67, "CCSD(T)": 2.79}, {"member": "e⁻ + HfF4(C2H4) → HfF3(C2H4) + F⁻", "ωB97M-V": 2.79, "PBE0-D3(BJ)": 2.59, "r²SCAN-D4": 2.67, "B2GP-PLYP-D3(BJ)": 2.78, "CCSD(T)": 2.88}, {"member": "e⁻ + SnF4(C2H4) → SnF3(C2H4) + F⁻", "ωB97M-V": 1.27, "PBE0-D3(BJ)": 1.05, "r²SCAN-D4": 1.13, "B2GP-PLYP-D3(BJ)": 1.14, "CCSD(T)": 1.31}], "agreement": {"margin": 0.05, "all methods": {"on_each_member's_sign": {"agree": 4, "disagree": 0}, "on_each_pair's_order": {"agree": 6, "disagree": 0}}, "PBE0-D3(BJ) against ωB97M-V": {"on_each_member's_sign": {"agree": 4, "disagree": 0}, "on_each_pair's_order": {"agree": 6, "disagree": 0}, "mean_difference": -0.152, "mean_absolute_difference_as_percent_of_the_mean_size": 7.4, "mean_absolute_difference_in_changes_between_members_as_percent_of_their_mean_size": 12.7}, "r²SCAN-D4 against ωB97M-V": {"on_each_member's_sign": {"agree": 4, "disagree": 0}, "on_each_pair's_order": {"agree": 6, "disagree": 0}, "mean_difference": -0.0375, "mean_absolute_difference_as_percent_of_the_mean_size": 7.4, "mean_absolute_difference_in_changes_between_members_as_percent_of_their_mean_size": 21.2}, "B2GP-PLYP-D3(BJ) against ωB97M-V": {"on_each_member's_sign": {"agree": 4, "disagree": 0}, "on_each_pair's_order": {"agree": 6, "disagree": 0}, "mean_difference": 0.01, "mean_absolute_difference_as_percent_of_the_mean_size": 4.2, "mean_absolute_difference_in_changes_between_members_as_percent_of_their_mean_size": 18.4}, "CCSD(T) against ωB97M-V": {"on_each_member's_sign": {"agree": 4, "disagree": 0}, "on_each_pair's_order": {"agree": 6, "disagree": 0}, "mean_difference": 0.11, "mean_absolute_difference_as_percent_of_the_mean_size": 5.1, "mean_absolute_difference_in_changes_between_members_as_percent_of_their_mean_size": 9.6}}}, {"quantity": "the threshold at 0 K of dissociative ionisation, in eV", "methods_and_checks": ["A threshold is the least energy that an electron has to bring for the parts at rest, with no barrier or resonance calculated, and a negative one means that the step gives out energy. Single points in PySCF, in a triple-zeta basis with diffuse functions (quadruple zeta for CCSD(T)), on ωB97X-D3(BJ) structures, with a shared spin–orbit shift and, unless the value is vertical, zero-point energy. A member may never have been made. Each ion has the lowest form that any start reached. Other isomers weren't searched for, and may lie lower. The check that follows covers only the members that are marked as within it. On 16 measured thresholds of dissociative ionisation (of halomethanes, three hydrides and three carbonyls), ωB97M-V is off by a mean of 0.25 eV (2.1%), which passes the limit of 3% that was set beforehand, as do its trends."], "members": [{"member": "e⁻ + TiF4(C2H4) → TiF3(C2H4)⁺ + F + 2 e⁻", "ωB97M-V": 13.08, "PBE0-D3(BJ)": 12.94, "r²SCAN-D4": 13.1, "B2GP-PLYP-D3(BJ)": 13.04, "CCSD(T)": 13.15}, {"member": "e⁻ + ZrF4(C2H4) → ZrF3(C2H4)⁺ + F + 2 e⁻", "ωB97M-V": 13.09, "PBE0-D3(BJ)": 12.93, "r²SCAN-D4": 13.07, "B2GP-PLYP-D3(BJ)": 13.08, "CCSD(T)": 13.16}, {"member": "e⁻ + HfF4(C2H4) → HfF3(C2H4)⁺ + F + 2 e⁻", "ωB97M-V": 13.21, "PBE0-D3(BJ)": 13.05, "r²SCAN-D4": 13.22, "B2GP-PLYP-D3(BJ)": 13.21, "CCSD(T)": 13.28}, {"member": "e⁻ + SnF4(C2H4) → SnF3(C2H4)⁺ + F + 2 e⁻", "ωB97M-V": 12.65, "PBE0-D3(BJ)": 12.5, "r²SCAN-D4": 12.69, "B2GP-PLYP-D3(BJ)": 12.62, "CCSD(T)": 12.75}], "agreement": {"margin": 0.05, "all methods": {"on_each_member's_sign": {"agree": 4, "disagree": 0}, "on_each_pair's_order": {"agree": 5, "disagree": 0, "too_close_to_tell": 1}}, "PBE0-D3(BJ) against ωB97M-V": {"on_each_member's_sign": {"agree": 4, "disagree": 0}, "on_each_pair's_order": {"agree": 5, "disagree": 0, "too_close_to_tell": 1}, "mean_difference": -0.153, "mean_absolute_difference_as_percent_of_the_mean_size": 1.2, "mean_absolute_difference_in_changes_between_members_as_percent_of_their_mean_size": 4.1}, "r²SCAN-D4 against ωB97M-V": {"on_each_member's_sign": {"agree": 4, "disagree": 0}, "on_each_pair's_order": {"agree": 5, "disagree": 0, "too_close_to_tell": 1}, "mean_difference": 0.0125, "mean_absolute_difference_as_percent_of_the_mean_size": 0.2, "mean_absolute_difference_in_changes_between_members_as_percent_of_their_mean_size": 11.2}, "B2GP-PLYP-D3(BJ) against ωB97M-V": {"on_each_member's_sign": {"agree": 4, "disagree": 0}, "on_each_pair's_order": {"agree": 5, "disagree": 0, "too_close_to_tell": 1}, "mean_difference": -0.02, "mean_absolute_difference_as_percent_of_the_mean_size": 0.2, "mean_absolute_difference_in_changes_between_members_as_percent_of_their_mean_size": 8.3}, "CCSD(T) against ωB97M-V": {"on_each_member's_sign": {"agree": 4, "disagree": 0}, "on_each_pair's_order": {"agree": 5, "disagree": 0, "too_close_to_tell": 1}, "mean_difference": 0.0775, "mean_absolute_difference_as_percent_of_the_mean_size": 0.6, "mean_absolute_difference_in_changes_between_members_as_percent_of_their_mean_size": 5.3}}}, {"quantity": "the threshold at 0 K of dissociative attachment, with the electron on what remains, in eV", "methods_and_checks": ["A threshold is the least energy that an electron has to bring for the parts at rest, with no barrier or resonance calculated, and a negative one means that the step gives out energy. Single points in PySCF, in a triple-zeta basis with diffuse functions (quadruple zeta for CCSD(T)), on ωB97X-D3(BJ) structures, with a shared spin–orbit shift and, unless the value is vertical, zero-point energy. A member may never have been made. Each ion has the lowest form that any start reached. Other isomers weren't searched for, and may lie lower. Thresholds of attachment aren't checked against measurements."], "members": [{"member": "e⁻ + TiF4(C2H4) → TiF3(C2H4)⁻ + F", "ωB97M-V": 3.29, "PBE0-D3(BJ)": 3.21, "r²SCAN-D4": 3.52, "B2GP-PLYP-D3(BJ)": 3.32, "CCSD(T)": 3.26}, {"member": "e⁻ + ZrF4(C2H4) → ZrF3(C2H4)⁻ + F", "ωB97M-V": 4.13, "PBE0-D3(BJ)": 3.95, "r²SCAN-D4": 4.17, "B2GP-PLYP-D3(BJ)": 4.16, "CCSD(T)": 4.16}, {"member": "e⁻ + HfF4(C2H4) → HfF3(C2H4)⁻ + F", "ωB97M-V": 4.22, "PBE0-D3(BJ)": 4.05, "r²SCAN-D4": 4.27, "B2GP-PLYP-D3(BJ)": 4.28, "CCSD(T)": 4.27}, {"member": "e⁻ + SnF4(C2H4) → SnF3(C2H4)⁻ (as loosely held pieces) + F", "note": "SnF3(C2H4)⁻ has 2 stretched or broken Sn–C bonds (4.51, 4.55 Å). Without the long bonds, its pieces are SnF3 (Hirshfeld charge -0.89) and C2H4 (Hirshfeld charge -0.11). So this value isn't comparable with an intact ion's.", "ωB97M-V": 0.53, "PBE0-D3(BJ)": 0.5, "r²SCAN-D4": 0.7, "B2GP-PLYP-D3(BJ)": 0.45, "CCSD(T)": 0.58}], "agreement": {"margin": 0.05, "all methods": {"on_each_member's_sign": {"agree": 4, "disagree": 0}, "on_each_pair's_order": {"agree": 6, "disagree": 0}}, "PBE0-D3(BJ) against ωB97M-V": {"on_each_member's_sign": {"agree": 4, "disagree": 0}, "on_each_pair's_order": {"agree": 6, "disagree": 0}, "mean_difference": -0.115, "mean_absolute_difference_as_percent_of_the_mean_size": 3.8, "mean_absolute_difference_in_changes_between_members_as_percent_of_their_mean_size": 4.5}, "r²SCAN-D4 against ωB97M-V": {"on_each_member's_sign": {"agree": 4, "disagree": 0}, "on_each_pair's_order": {"agree": 6, "disagree": 0}, "mean_difference": 0.122, "mean_absolute_difference_as_percent_of_the_mean_size": 4.0, "mean_absolute_difference_in_changes_between_members_as_percent_of_their_mean_size": 5.8}, "B2GP-PLYP-D3(BJ) against ωB97M-V": {"on_each_member's_sign": {"agree": 4, "disagree": 0}, "on_each_pair's_order": {"agree": 6, "disagree": 0}, "mean_difference": 0.01, "mean_absolute_difference_as_percent_of_the_mean_size": 1.6, "mean_absolute_difference_in_changes_between_members_as_percent_of_their_mean_size": 3.5}, "CCSD(T) against ωB97M-V": {"on_each_member's_sign": {"agree": 4, "disagree": 0}, "on_each_pair's_order": {"agree": 6, "disagree": 0}, "mean_difference": 0.025, "mean_absolute_difference_as_percent_of_the_mean_size": 1.3, "mean_absolute_difference_in_changes_between_members_as_percent_of_their_mean_size": 2.2}}}]}